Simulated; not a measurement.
{"property": "migration barrier of a dopant or an impurity", "host": "HfZrO4", "host_structure": "ordered ferroelectric", "guest": "Co", "defect": "interstitial Co", "charge": 3, "unpaired_electrons": 0, "choice_of_charge": "A rough first look in r²SCAN tried the charges +3, +2, +1 and 0. This one was taken as the lowest of those over part of the gap. It needn't be the stable one at a given Fermi level.", "definition": "The highest point of the lowest path that was found on which the guest can travel without end in at least one direction, counted from the defect's lowest form (a form is a relaxed local minimum), at a fixed charge and spin. As for diffusion in equilibrium, the path needn't pass through that form, though a guest that starts there has to get out of it first. The guest may take a host atom's site while that atom stays beside it (within 3.3 Å for the lowest form, unless the path has a lower one, and about 4.7 Å on the way, or 0.3 Å more in the larger cell). It leaves out the energy to form the defect, and any trapping at others.", "method": "Plane-wave PAW DFT in our DFT code, on the host's r²SCAN lattice, with the supercell fixed and all atoms free. Forms were relaxed from many starts and joined by climbing-image elastic bands, in r²SCAN at 420 eV, in 96 sites with one mean-value k-point. The search then went on from its low forms and hops in 240 sites with the Γ point. In all it took 503 relaxations and 410 bands in r²SCAN. r²SCAN's barrier is from single points on the deciding structures, at 520 eV with one mean-value k-point. This spin's search had no spin polarisation, but single points showed that the saddle that is highest as a closed shell is lower once opposite spins may part. So the path's hops were relaxed again with spin polarisation and no net moment (broken symmetry), from the highest down, until the one that sets the barrier had been. Each kept its ends fixed, and began from the triplet's moments with those on one side reversed. Such a state mixes the singlet with higher spins, and the barrier has no spin projection. The HSE06 runs that are listed aren't used. A charged cell has a uniform background, and no correction, which would nearly cancel in a barrier. There is no zero-point, thermal, spin–orbit or added dispersion term.", "known_errors": "Against measured barriers of interstitials, r²SCAN missed 13 in covalent semiconductors, mostly silicon, by 0.11 eV on average (at worst 0.75 too low); 5 of H, Li and He in TiO₂, SnO₂ and In₂O₃ by 0.42 eV on average (at worst 1.15 too low); and 10 loosely measured ones, most in nitrides, by 0.43 eV on average (at worst 1.15 too low). HSE06 did about as well. None was of a halogen or in HfO₂, ZrO₂ or Al₂O₃, and a measured barrier can include trapping or be along a harder direction. The search can miss a lower form or path. A second one, with other random starts and twice the effort, moved 3 of 97 barriers by over 0.1 eV. VASP, on the same structures, came within 0.02 eV of 18 r²SCAN barriers of closed-shell defects in hosts with a gap, on average, and 0.11 at worst. None of those checks was of a broken-symmetry barrier, which needn't be nearer the truth than the closed shell's.", "doubts": ["Some of these results are doubtful; see the notes after them."], "migration_barrier_eV": {"r2SCAN": 3.32, "HSE06": null}, "r2SCAN_barrier_is_for_travel": "at least along [1 0 0], and perhaps in more directions, which were calculated only with closed shells", "why_null": {"HSE06": "HSE06 was run only as a closed shell, which in r²SCAN isn't the lowest electronic state at one or more of this path's saddles."}, "directions": null, "path": {"about": "Structures and energies here are r²SCAN's as relaxed, before the final single points, and energies count from form A. A letter stands for all of a form's copies by symmetry, and a hop may be taken either way. Up to five of the lowest forms are listed, with those on the path. Other atoms than those named may lie well off their sites. A hop with an expectation of S² was relaxed with spin polarisation, but for its ends, which keep the closed shell's structures, so that their energies are upper bounds. The forms and any other hops are closed shells. Apart from form A they may be too high for that reason, and so can't be ranked against the spin-polarised hops. Those that are likeliest to be are null. The record's other entries that were calculated only with closed shells, such as its directions, are null.", "forms": {"A": {"r2SCAN_energy_eV": 0.0, "is": "Co between the sites. Nearest to the guest are 6 O at 1.84 to 1.94 Å."}, "B": {"r2SCAN_energy_eV": 0.12, "is": "Co between the sites. Nearest to the guest are 6 O at 1.84 to 1.95 Å."}, "C": {"r2SCAN_energy_eV": null, "is": "Co between the sites. Nearest to the guest are 6 O at 1.84 to 1.98 Å."}, "D": {"r2SCAN_energy_eV": null, "is": "Co between the sites. Nearest to the guest are 6 O at 1.85 to 1.99 Å."}, "E": {"r2SCAN_energy_eV": null, "is": "Co between the sites. Nearest to the guest are 5 O at 1.81 to 1.93 Å."}, "F": {"r2SCAN_energy_eV": null, "is": "Co between the sites. Nearest to the guest are 6 O at 1.80 to 2.01 Å."}, "G": {"r2SCAN_energy_eV": null, "is": "Co between the sites. Nearest to the guest are 5 O at 1.80 to 1.95 Å."}, "H": {"r2SCAN_energy_eV": null, "is": "Co between the sites. Nearest to the guest are 5 O at 1.80 to 2.00 Å."}}, "hops": [{"hop": 1, "between": ["A", "H"], "largest_moves": "Co by 1.8 Å", "r2SCAN_energies_along_it_eV": [0.0, 0.46, 1.23, 2.35, 2.79, 3.29, 3.03, 2.9], "expectation_of_S_squared_at_its_saddle": 1.16}, {"hop": 2, "between": ["B", "H"], "largest_moves": "Co by 1.1 Å and O by 0.9 Å", "r2SCAN_energies_along_it_eV": [0.12, 0.44, 1.25, 2.5, 3.27, 2.88, 2.9], "expectation_of_S_squared_at_its_saddle": 1.16}, {"hop": 3, "between": ["G", "B"], "largest_moves": "Co by 1.8 Å", "r2SCAN_energies_along_it_eV": [2.8, 2.9, 3.32, 2.68, 2.13, 0.75, 0.12], "is_the_highest": true, "its_moments_or_occupations_change_on_the_way": true, "expectation_of_S_squared_at_its_saddle": 1.15}, {"hop": 4, "between": ["G", "F"], "largest_moves": "O by 0.9 Å, O by 0.7 Å and Co by 0.5 Å", "r2SCAN_energies_along_it_eV": null}, {"hop": 5, "between": ["F", "A"], "largest_moves": "O by 1.1 Å, O by 1.0 Å and Co by 0.9 Å", "r2SCAN_energies_along_it_eV": null}], "a_sequence_of_hops_that_repeats": [1, 2, 3, 4, 5], "at_the_highest_saddle": "Nearest to the guest are 4 O at 1.78 to 1.84 Å."}, "other_spins_with_energies_over_this_lowest_form": [{"unpaired_electrons": 2, "lowest_form_eV": {"r2SCAN_in_the_smaller_cell": 0.69}, "top_of_its_path_eV": {"r2SCAN_in_the_smaller_cell": 3.18}}, {"unpaired_electrons": 4, "lowest_form_eV": {"r2SCAN": 1.09}, "top_of_its_path_eV": {"r2SCAN": 2.86}}], "r2SCAN_as_relaxed_by_sites_in_the_supercell_eV": {"240": 3.32}, "structures": {"about": "The cells are the host's r²SCAN ones. The atoms are those within 4.5 Å of the guest, in Å from it, as r²SCAN relaxed them. The saddle needn't lie beside the lowest form.", "space_group": "Pc (7)", "conventional_cell_ang": [[5.079, 0.0, 0.0], [0.0, 5.051, 0.0], [-0.016, 0.0, 5.266]], "supercell_ang": [[10.173, -10.103, -5.266], [-10.173, -10.103, 5.266], [-5.046, -10.103, -10.531]], "lowest_form": ["Co 0.00 0.00 0.00", "O -0.98 0.86 -1.30", "O 1.01 -1.17 1.09", "O -1.40 -1.18 0.48", "O 1.37 1.34 0.01", "O 0.83 -1.15 -1.32", "O -0.82 1.26 1.22", "Hf -0.20 -0.26 2.53", "Hf -0.26 2.66 -0.48", "Zr 2.62 -0.10 -0.73", "Hf -0.23 -2.76 -0.43", "Zr -2.87 -0.27 -0.81", "O -1.49 -1.58 -2.08", "Hf -0.18 -0.23 -3.09", "O 1.68 0.77 -2.58", "O 1.56 0.81 2.84", "O -3.48 1.44 0.10", "Zr 2.29 2.46 1.92", "O 3.60 -1.31 0.61", "O 1.58 -3.56 0.11", "O -0.96 -3.60 1.31", "O -1.51 -1.65 3.30", "Zr 2.32 -2.62 1.92", "O 1.03 3.79 0.82", "O 1.06 3.48 -1.81", "O 1.06 -1.59 3.61", "O -1.51 3.80 0.66", "Zr -2.81 2.42 1.89", "O -1.02 0.81 4.03", "O -4.01 -1.24 0.82", "O -1.49 3.46 -2.02", "O -0.93 1.44 -3.92", "Zr -2.79 -2.64 1.89", "O 3.92 1.30 1.15", "O 3.51 -1.56 -2.05", "O -3.50 0.74 -2.55", "O -3.48 0.72 2.73"], "highest_saddle": ["Co 0.00 0.00 0.00", "O 0.80 -1.20 1.04", "O -0.19 1.78 -0.09", "O 0.75 -0.30 -1.60", "O -1.54 -0.94 -0.38", "Zr -1.67 0.91 -1.53", "Hf 1.49 0.66 2.05", "Hf 1.34 -2.24 -0.92", "O 2.39 1.62 0.40", "O -1.93 -0.30 2.16", "Zr -1.33 -2.13 1.50", "O -2.66 1.65 0.25", "O -0.16 1.95 -2.59", "O 3.11 -1.11 -0.39", "O 0.02 2.02 2.74", "O -0.04 -3.43 0.19", "Hf 1.26 3.09 -0.94", "O 0.54 -0.37 3.54", "Zr -1.34 3.05 1.38", "O -2.07 -0.27 -3.10", "Hf 1.24 0.71 -3.60", "O 0.00 -2.99 -2.47", "O 2.44 2.03 -2.30", "Zr 3.72 0.63 -1.24", "O 3.23 -0.33 2.34", "O 0.49 4.02 0.82", "O -0.05 -3.04 2.83", "O -2.61 -3.30 0.31", "Hf -3.86 0.67 1.71", "Zr -1.31 0.67 4.02", "O 3.02 -0.33 -3.03", "O 2.50 -3.48 0.32", "O -2.77 2.25 -2.48", "O -2.58 2.02 2.93"]}, "notes_on_the_results": {"doubts": ["The path was chosen, and its forms were relaxed, as closed shells. Only its highest hops were then relaxed with spin polarisation, so another path could be lower.", "At the saddle of hop 2, ⟨S²⟩ is above 1, so a quintet or higher spin is mixed in too.", "At the saddle of hop 2 the triplet is lower still, by 0.17 eV, so the defect may change its spin there.", "Yamaguchi's spin projection, with the triplet's ⟨S²⟩ of 2.10, would put the pure singlet at the saddle of hop 2 at roughly 3.5 eV. So the barrier may be too low. That formula allows only for the triplet, though, so it's unreliable here.", "At the saddle of hop 3, ⟨S²⟩ is above 1, so a quintet or higher spin is mixed in too.", "At the saddle of hop 3 the triplet is lower still, by 0.09 eV, so the defect may change its spin there.", "Yamaguchi's spin projection, with the triplet's ⟨S²⟩ of 2.11, would put the pure singlet at the saddle of hop 3 at roughly 3.4 eV. So the barrier may be too low. That formula allows only for the triplet, though, so it's unreliable here.", "At the saddle of hop 1, ⟨S²⟩ is above 1, so a quintet or higher spin is mixed in too.", "At the saddle of hop 1 the triplet is lower still, by 0.07 eV, so the defect may change its spin there.", "If the spin changes on the way, to 2 unpaired electrons, the barrier in r²SCAN in the smaller cell could be as low as 3.18 eV. The crossing between the spins wasn't calculated.", "If the spin changes on the way, to 4 unpaired electrons, the barrier in r²SCAN could be as low as 2.86 eV. The crossing between the spins wasn't calculated."]}, "warnings_in_any_run_including_those_set_aside": {"cutoff_below_recommended": "The cutoff of 420 eV is below the recommended 500 eV.", "changed_orbitals": "An atom's p, d or f electrons moved to other orbitals or atoms between two SCF runs.", "changed_spin": "The magnetic moment of an atom or the cell changed by 0.2 Bohr magnetons between two SCF runs.", "neb_electronic_states": "The barrier may be based on energies from two different electronic states.", "neb_end_point": "The last end point has a residual force of 0.169 eV/Å, so the barrier from this end point is underestimated.", "barrier_in_doubt": "The path is highest at an end point, so it has no barrier, to the accuracy of force_tolerance.", "lost_moment": "An atom or the cell lost its initial magnetic moment."}, "run_times": ["a first look at one charge, with several r²SCAN relaxations side by side, in our DFT code (97 atoms): 1,074 s on 16 vCPUs (AMD EPYC).", "a stretch of the search, which is many r²SCAN relaxations and elastic bands, in our DFT code, 28 runs (97 to 241 atoms): 1,297 to 7,227 s each on 16 vCPUs (AMD EPYC).", "r²SCAN single point, in our DFT code, 12 runs (97 atoms): 16 to 52 s each on 16 vCPUs (AMD EPYC).", "r²SCAN single point, at the higher cutoff and on the finer mesh, in our DFT code, 11 runs (241 atoms): 109 to 263 s each on 16 vCPUs (AMD EPYC, Intel Xeon).", "relaxations in r²SCAN and then in HSE06, in our DFT code, 4 runs (97 atoms): 136 to 503 s each on 16 vCPUs (AMD EPYC, Intel Xeon).", "elastic bands in r²SCAN and then in HSE06, with their ends' relaxations, in our DFT code, 7 runs (97 atoms): 1,543 to 2,951 s each on 16 vCPUs (AMD EPYC).", "HSE06 single point, in our DFT code, 2 runs (97 atoms): 149 to 247 s each on 16 vCPUs (AMD EPYC).", "r²SCAN single points that test a closed shell against spin-polarised states, in our DFT code (241 atoms): 661 s on 16 vCPUs (AMD EPYC).", "r²SCAN elastic band with opposite spins free to part, with its single points, in our DFT code, 3 runs (241 atoms): 2,173 to 4,641 s each on 16 vCPUs (Intel Xeon).", "r²SCAN and HSE06 single points that test a closed shell against spin-polarised states, in our DFT code, 2 runs (97 atoms): 549 to 703 s each on 16 vCPUs (AMD EPYC).", "elastic bands in r²SCAN and then in HSE06, with their ends' relaxations, in our DFT code, 3 runs (97 atoms): 1,937 to 2,668 s each on 32 vCPUs (AMD EPYC)."]}